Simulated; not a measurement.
{"formula": "Rh9Ir2Pt", "space_group": "P4/mmm", "property": "relaxed structure and formation energy", "method": {"name": "r²SCAN", "program": "dft", "known_error": "On alloys and other crystals with few anions or none in our tests, it missed measured formation enthalpies by 0.05 eV per atom and volumes by 1.5% on average. Its competing phases and elements may have used any of our builds. Put on one zero, their energies agreed within 0.13 meV per atom in nine of ten, but about one magnetic run in fifty ended in another state."}, "notes": ["A learned potential took the relaxation's first steps, and DFT finished it. No distortion of lower symmetry was looked for, except any that an order of spins or orbitals brings, so the crystal may be unstable against one.", "The values with spin–orbit coupling rest on a further run, with no atom moved. All the others leave it out.", "The hull is built from a list of measured and predicted phases of these elements, in the same method. Most of those were relaxed by a learned potential and then loosely by DFT, which in a few left the potential's cell as it was.", "In our tests the cohesive energies of 22 transition metals missed by 0.4 eV per atom on average, and a compound carries its elements' errors in proportion.", "The states at the Fermi level are averaged over about 0.1 eV.", "A label such as Rh1 counts that element's sites, in the structure's order.", "The formation energy is relative to fcc Rh, fcc Ir and fcc Pt.", "Our list of phases has no other structure of this formula, so none was compared."], "values": {"formation_energy_eV_per_atom": -0.022, "energy_above_hull_meV_per_atom": 4, "cohesive_energy_eV_per_atom": 5.76, "band_gap_eV": 0.0, "states_at_fermi_level_per_eV_per_atom": 1.17, "unenhanced_sommerfeld_coefficient_mJ_per_K2_per_mol_of_atoms": 2.77, "density_g_per_cm3": 14.97, "volume_Å3_per_atom": 13.92, "magnetic_order": "none", "formation_energy_with_spin_orbit_eV_per_atom": -0.029, "band_gap_with_spin_orbit_eV": 0.0, "states_at_fermi_level_with_spin_orbit_per_eV_per_atom": 1.18, "dimensions_of_bonding": 3, "is_polar": false, "nearest_neighbours_Å": {"Rh–Ir": 2.66, "Rh–Rh": 2.69, "Rh–Pt": 2.7}, "neighbours": {"Rh1": "4 Pt at 2.70 Å and 8 Rh at 2.73 Å [cuboctahedron]", "Rh2": "8 Rh (4 at 2.69 and 4 at 2.70 Å) and 4 Ir at 2.71 Å [cuboctahedron]", "Rh3": "8 Rh at 2.69 Å and 4 Ir at 2.70 Å [cuboctahedron]", "Rh4": "2 Ir at 2.66 Å, 8 Rh (2 at 2.69, 4 at 2.70 and 2 at 2.73 Å) and 2 Pt at 2.73 Å [cuboctahedron]", "Ir": "12 Rh (4 at 2.66, 4 at 2.70 and 4 at 2.71 Å) [cuboctahedron]", "Pt": "12 Rh (4 at 2.70 and 8 at 2.73 Å) [cuboctahedron]"}, "shortest_distances_of_other_pairs_Å": {"Ir–Pt": 3.8, "Ir–Ir": 3.82, "Pt–Pt": 3.82}, "lowest_mixture_of_other_formulas": [{"formula": "Rh6IrPt", "space_group": "P4/mmm", "share_of_atoms": 0.667, "formation_energy_eV_per_atom": -0.029, "structure_is_from": "OQMD"}, {"formula": "Rh4Ir", "space_group": "I4/m", "share_of_atoms": 0.208, "formation_energy_eV_per_atom": -0.018, "structure_is_from": "Alexandria"}, {"formula": "Rh2Ir", "space_group": "Immm", "share_of_atoms": 0.125, "formation_energy_eV_per_atom": -0.025, "structure_is_from": "Alexandria"}], "energy_above_that_mixture_meV_per_atom": 4}, "structure": {"cell": {"a": 3.817, "c": 11.463}, "sites": [["Rh", "1a", 0, 0, 0], ["Rh", "2e", 0, 0.5, 0.5], ["Rh", "2g", 0, 0, 0.3352], ["Rh", "4i", 0, 0.5, 0.1701], ["Ir", "2h", 0.5, 0.5, 0.3318], ["Pt", "1c", 0.5, 0.5, 0]], "relaxed_in": "r²SCAN", "before_relaxation": {"source": "a calculated one from the Alexandria database", "space_group": "P4/mmm", "cell": {"a": 3.854, "c": 11.583}, "sites": [["Rh", "1a", 0, 0, 0], ["Rh", "2e", 0, 0.5, 0.5], ["Rh", "2g", 0, 0, 0.3352], ["Rh", "4i", 0, 0.5, 0.1701], ["Ir", "2h", 0.5, 0.5, 0.3326], ["Pt", "1c", 0.5, 0.5, 0]]}}, "notes_on_the_results": {"notes": ["No lower state came from starting with parallel or opposed spins."]}, "run_times": {"relaxation_and_ground_state": ["The learned potential PET-MAD, first guess at the structure, which DFT may not use (12 atoms): 11 s on 4 vCPUs (AMD EPYC).", "r²SCAN single point, 20 runs (12 atoms): from 7 s (196 k-points, light settings) to 27 s (243 k-points, spin-polarised, light settings) on 4 vCPUs, summing to 5.8 min.", "r²SCAN single point, 2 runs (24 atoms, spin-polarised, light settings): 16 s (98 k-points) and 19 s (100 k-points) on 16 vCPUs (AMD EPYC).", "r²SCAN relaxation (12 atoms, 256 k-points, 4 steps): 10 s on 16 vCPUs (AMD EPYC).", "r²SCAN single point with band energies (12 atoms, 256 k-points, bands at 126 k-points): 7 s on 16 vCPUs (AMD EPYC).", "r²SCAN single point with density of states (12 atoms, 128 k-points, 1,024-point k-mesh for the density of states): 14 s on 4 vCPUs (AMD EPYC).", "r²SCAN+SOC single point with density of states (12 atoms, 128 k-points, 1,024-point k-mesh for the density of states): 34 s on 16 vCPUs (Intel Xeon).", "Together these used 48 vCPU-minutes."]}}